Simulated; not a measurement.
{"step": "SiH2Br* → SiHBr* + H*", "face": "W(110)", "about": "Part of a network of reactions for the thermal atomic layer deposition of W on itself. The slab was cut from the crystal at rev-vdW-DF2's lattice (a = 3.172 Å), and is 6.7 Å thick, with its lowest 50% of atoms held. In rev-vdW-DF2's tests of this slab with Cl, CO and an adatom, a finer k-mesh than the energies' moved an energy of adsorption by up to 0.04 eV (2.1%), a wider cell (where the site was the same) by 0.010 eV (0.5%), and more held layers by 0.02 eV (0.8%), where the percentages are of those energies' mean size.", "method": "Plane-wave PAW DFT in our DFT code. rev-vdW-DF2 made the structures and vibrations, from starts that learned potentials proposed, and r²SCAN+rVV10, optB88-vdW and RPBE are single points on those structures. optB88-vdW is close kin to rev-vdW-DF2, so their agreement shows little, and RPBE has no dispersion, so it binds large fragments too weakly. A star marks what is adsorbed. Each fragment is alone in its cell on a clean face, where a film that grows is crowded and rough. Energies are electronic, with no zero-point energy unless they say so. The slab is W64, with its lowest 32 atoms held, in a cell of 1.14 nm² by 25 Å, with a dipole correction. Its k-mesh is 3×3 for structures and 3×3 for energies, which are extrapolated from a Gaussian smearing of 0.2 eV. Each energy had a search for lower electronic states. rev-vdW-DF2's also tested for a magnet, and the other methods have spin only where it found one. Wavenumbers are with the slab held still, so by the reduced mass the stretch of a bond to one of its atoms is too low, by up to about half where that atom is much the lighter. Reactants and products are each at their lowest found, and apart, from runs that aren't among those timed here. Atoms count as bonded within 1.22 times the sum of their covalent radii plus 0.1 Å, and hollows of different stacking aren't told apart.", "search": "The learned potential PET-MAD began 18 scans and 40 guesses with the bonds half made, and refined the lowest, which it also tried at 24 other places. Another learned potential climbed from 32 copies of the lowest tops. DFT tried 3 of the lowest paths, and a lower one may exist. Moves between sites and conformers are taken to be faster than the step. One calculator jumped between all these structures, which is the likely cause of any warning on its trajectory's energy.", "known_errors": ["Against 15 barriers of small molecules on Ru, Rh, Ir and NiAl, derived from measurements (three are those of functionals that match molecular beams, one of them RPBE), the mean absolute error was 0.41 eV (46% of the mean size) in rev-vdW-DF2, 0.50 (55%) in r²SCAN+rVV10, 0.35 (39%) in optB88-vdW and 0.16 (18%) in RPBE. On average rev-vdW-DF2 put the 7 from the gas 0.56 eV (77%) too low, the 5 splittings on the surface 0.29 eV (31%) too low and the 3 recombinations 0.28 eV (22%) too high. In rev-vdW-DF2, 29 differences between them of over 0.2 eV (0.87 on average) were 58% off, and 86% had the right sign. So rev-vdW-DF2 missed our pass mark (0.2 eV and 25%, with differences under 50% off and 85% right in sign). RPBE met it. Trends between faces are barely tested. No measured case had a halogen, a precursor or a large ligand, or was on Mo or a silicide.", "A random 162 steps were searched again on PET-MAD alone, about three times as hard and from another seed. In rev-vdW-DF2 its top was over 0.1 eV lower (about 14% of a typical barrier) in 24, and that much higher in 11. Only 10 of the lower ones were converged saddles that lead to the products, and those were at most 0.5 eV lower.", "As a test of the program alone, VASP made r²SCAN+rVV10 single points on the same structures for 1099 steps of smaller fragments without spin. Its barriers differed from our DFT code's by a mean 0.004 eV (0.6% of their mean size), and by at most 0.03."], "outcome": "The top is a saddle that was converged on DFT's forces, with a negative curvature along its mode. DFT relaxations from its two sides gave the structures before and after it. Those could stop at 0.05 eV/Å, so either may be a shelf and no true minimum.", "top_above_the_reactants_eV": {"rev-vdW-DF2": 0.03, "r²SCAN+rVV10": 0.03, "optB88-vdW": 0.04, "RPBE": 0.03, "range": "0.01 eV, of values near zero (0.01 eV without RPBE)"}, "reaction_energy_eV": {"rev-vdW-DF2": -0.41, "r²SCAN+rVV10": -0.5, "optB88-vdW": -0.39, "RPBE": -0.44, "range": "0.11 eV, 25% of their mean size (0.11 eV without RPBE)", "signs": "agree"}, "rates": {"about": "By transition-state theory, at kT/h over the highest in free energy of the top and the two sides, with no tunnelling, diffusion or count of equivalent paths. Where two fragments meet, a constant is per site, and is to be multiplied by both coverages. The adsorbate's atoms vibrate harmonically on a rigid slab, with imaginary modes and those under 50 cm⁻¹ raised to that, which understates the entropy of what is loosely bound.", "°C": [200, 300, 400], "forward": "In every method its free energy only falls, so it's at the theory's ceiling of kT/h, about 1e13 per s.", "backward": {"rev-vdW-DF2_zero_point_change_to_the_top_eV": -0.03, "rev-vdW-DF2_prefactor_over_the_top_at_300_°C_per_s": "7.6e+12", "log10_rate_constant_per_s": {"rev-vdW-DF2": [8.0, 8.9, 9.5], "r²SCAN+rVV10": [7.1, 8.1, 8.9], "optB88-vdW": [8.3, 9.1, 9.7], "RPBE": [7.8, 8.7, 9.4], "range": [1.2, 1.0, 0.8], "range_without_RPBE": [1.2, 1.0, 0.8]}}}, "in_rev-vdW-DF2": {"apart": {"SiH2Br*": "Si to 3 W; H to 1 W (×2)", "H*": "H to 3 W", "SiHBr*": "Si to 4 W; H to 1 W"}, "along_the_path": {"before": {"eV_against_the_top_on_the_structures_mesh": -0.04, "parting_Si1–H3_Å": 1.77, "bonded": "Si to 3 W; H to 1 W (×2)"}, "top": {"eV_against_the_top_on_the_structures_mesh": 0.0, "parting_Si1–H3_Å": 2.18, "bonded": "Si to 3 W; H to 1 W (×2)"}, "after": {"eV_against_the_top_on_the_structures_mesh": -0.44, "parting_Si1–H3_Å": 3.31, "bonded": "Si to 4 W; H to 1 W; H to 2 W"}}, "at_the_top": {"bonds_to_the_slab_Å": {"Si1–W(s)": [2.49, 2.52, 2.58], "H2–W(s)": [1.84], "H3–W(s)": [1.79]}, "own_bonds_Å": {"Si1–H2": 1.72, "Si1–Br4": 2.23}, "bader_charge_e": -0.64, "bader_charges_e": {"Si1": 0.85, "H2": -0.52, "H3": -0.33, "Br4": -0.63}, "work_function_eV": {"clean": 5.02, "with_it": 5.12}, "d_band_centre_of_the_bonded_atoms_when_clean_eV": 0.0, "largest_move_of_a_slab_atom_Å": 0.11, "wavenumbers_cm-1": "437i 38 44 142 176 246 328 412 504 1034 1558 1696", "structure_Å": "Si1 0.00 0.00 1.87; H2 1.32 1.10 1.87; H3 -1.64 1.43 1.85; Br4 -0.01 -0.16 4.10; W(s) -0.58 -1.54 0.01; W(s) -1.50 1.11 0.10; W(s) 1.31 1.13 0.03"}}, "run_times": ["a search for a fragment's poses with the learned potential PET-MAD (68 atoms): 113 s on 16 vCPUs (AMD EPYC).", "a search for a step's saddles with the learned potential PET-MAD (68 atoms): 563 s on 16 vCPUs (Intel Xeon).", "rev-vdW-DF2 search for a saddle and its ends in our DFT code, with the learned potential PET-MAD choosing the steps (68 atoms): 1,479 s on 16 vCPUs (AMD EPYC).", "rev-vdW-DF2 relaxation of a slab in our DFT code (64 atoms): 78 s on 16 vCPUs (Intel Xeon).", "rev-vdW-DF2 single point on a slab in our DFT code, with a search for lower electronic states, 3 runs (64 to 68 atoms): 122 to 322 s each on 16 vCPUs (AMD EPYC, Intel Xeon).", "r²SCAN+rVV10 single point on a slab in our DFT code, with a search for lower electronic states, 2 runs (64 to 68 atoms): 151 to 249 s each on 16 vCPUs (AMD EPYC).", "optB88-vdW single point on a slab in our DFT code, with a search for lower electronic states, 2 runs (64 to 68 atoms): 38 to 45 s each on 16 vCPUs (AMD EPYC).", "RPBE single point on a slab in our DFT code, with a search for lower electronic states, 2 runs (64 to 68 atoms): 29 to 103 s each on 16 vCPUs (AMD EPYC, Intel Xeon).", "searches for saddles and their ends with a learned potential, and not DFT (68 atoms): 16 s on one shared H100.", "rev-vdW-DF2 force constants of an adsorbate by finite differences in our DFT code (68 atoms): 733 s on 16 vCPUs (AMD EPYC)."]}